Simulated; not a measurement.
{"formula": "CeAcBeN3", "space_group": "P2_1/m", "property": "effective masses", "method": {"name": "r²SCAN without spin–orbit coupling or phonons, as the bare bands' conductivity masses, averaged over each edge's carriers at 300 K", "program": "The DFT code and BoltzTraP2 26.3.1", "known_error": "We have no test on f bands, whose masses depend strongly on the functional."}, "notes": ["A carrier's mass is the harmonic mean over directions.", "The distance to the next band is the least at one k-point, among the states within 0.1 eV of the edge.", "Coordinates of k are in the reciprocal axes of the conventional cell.", "The remaining notes are on the crystal's structure and ground state.", "The gap in r²SCAN is typically 20 to 30% too narrow, by our tests."], "caution": "Some of these results are doubtful; see the notes after them.", "values": {"electron_mass_mₑ": 0.94, "electron_masses_by_direction_mₑ": {"along b": 0.58, "at 12° from c": 0.79, "at 12° from the normal to the bc plane": 4.6}, "electron_density_of_states_mass_mₑ": 1.2, "effective_density_of_conduction_states_at_300_K_per_cm3": 3.2e+19, "conduction_bottom_at": "Γ", "distance_to_the_next_conduction_band_eV": 0.22, "hole_mass_mₑ": 1.2, "hole_masses_by_direction_mₑ": {"at 3° from a": 0.74, "across that direction": 1.7}, "hole_density_of_states_mass_mₑ": 2.6, "effective_density_of_valence_states_at_300_K_per_cm3": 1e+20, "valence_top_at": "zone-boundary point k = (0, 0, 0.5)", "distance_to_the_next_valence_band_eV": 0.0}, "structure": {"cell": {"a": 7.15, "b": 3.502, "c": 7.527, "beta": 102.16}, "sites": [["Ce", "2e", 0.1831, 0.25, 0.1585], ["Be", "2e", 0.604, 0.25, 0.5692], ["Ac", "2e", 0.2232, 0.25, 0.6798], ["N", "2e", 0.4857, 0.25, 0.3515], ["N", "2e", 0.8455, 0.25, 0.625], ["N", "2e", 0.8494, 0.25, 0.0697]], "relaxed_in": "r²SCAN", "starting_structure": "a calculated one from the Alexandria database"}, "ground_state": {"method": "r²SCAN", "program": "dft", "energy_above_hull_meV_per_atom": 0, "magnetic_order": "none"}, "notes_on_the_results": {"notes": ["The conduction band may be cerium's 4f, which r²SCAN misplaces."]}, "run_times": {"this_property": ["r²SCAN single point with band energies (12 atoms, 48 k-points, bands at 88 k-points): 34 s on 4 vCPUs (Intel Xeon).", "r²SCAN single point with band energies, 4 runs (12 atoms, 48 k-points): from 21 s (bands at 259 k-points) to 30 s (bands at 320 k-points) on 16 vCPUs (Intel Xeon), summing to 1.7 min.", "BoltzTraP2, band interpolation and Boltzmann transport (12 atoms, 8 bands, 602 irreducible k-points): 8 s on 4 vCPUs (Intel Xeon).", "Together these used 31 vCPU-minutes."]}}